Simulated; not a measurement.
{"title": "First ligand exchange, on β-Si₃N₄(0001) with 6.0 NH₂ and 6.0 NH per nm²: SnMe(NMe₂)₃ binds at N–H and loses NMe₂ as HNMe₂", "sort": "first ligand exchange", "process": "Steps of this sort occur in a precursor's half-cycle of atomic layer deposition. These molecules and this surface are one of many combinations that were calculated for comparison, and need not be a working process.", "equation": "N–H* + SnMe(NMe₂)₃ → N–SnMe(NMe₂)₂* + HNMe₂", "notation": "A star marks what is bound to the surface. Me is methyl and NMe₂ is dimethylamido.", "surface": "β-Si₃N₄(0001) with 6.0 NH₂ and 6.0 NH per nm²", "molecules": ["SnMe(NMe₂)₃, tris(dimethylamido)(methyl)tin", "HNMe₂, dimethylamine"], "series": [{"series": "on several surfaces: SnMe(NMe₂)₃ binds at X–H and loses NMe₂ as HNMe₂", "what_changes": "the surface", "here": "β-Si₃N₄(0001) with 6.0 NH₂ and 6.0 NH per nm²"}, {"series": "on β-Si₃N₄(0001) with 6.0 NH₂ and 6.0 NH per nm²: MMe(NMe₂)₃ binds at N–H and loses NMe₂ as HNMe₂", "what_changes": "the central atom M", "here": "Sn"}, {"series": "on β-Si₃N₄(0001) with 6.0 NH₂ and 6.0 NH per nm²: a precursor of Sn binds at N–H and loses NMe₂ as HNMe₂", "what_changes": "the rest of the precursor", "here": "SnMe(NMe₂)₃"}], "method": {"slab": "The slab was cut from the bulk crystal, with five atomic planes. Its lowest layers are held at the bulk's places, and their cut bonds are capped with H. Its top was annealed with the learned potential PET-MAD-S 1.6, and r²SCAN+rVV10 then chose among several forms. The cell has r²SCAN+rVV10's own lattice constants. The crystal's own narrow channels run straight through the slab, to its held back. For this record DFT relaxed all but the 60 held atoms of the slab's 159 (Si₄₅N₆₉H₄₅), in a periodic cell of 13.16 by 13.16 Å at 120° (1.50 nm²) that is 30 Å high. Any DFT that went into making the slab beforehand, as for its lattice constants, was done in our DFT code, another plane-wave PAW code.", "dft": "Plane-wave PAW DFT in VASP 6.6.1, with a cutoff of 500 eV, the Γ point alone, Gaussian smearing of 0.01 eV and a dipole correction. Each gas is one molecule in a box, at the same cutoff. The PAW datasets are VASP's C_GW_new, H_GW, N_GW_new, Si and Sn_d, whose projectors are applied in real space on slabs. Structures were converged on r²SCAN+rVV10's own forces, to 0.03 eV/Å unless a doubt says otherwise, by our optimiser, in which a learned potential only chooses the next point. Each energy is then a single point from a fresh start, with its total moment held at a whole number. Where a closed shell on a slab had orbitals that polarise easily, or a narrow gap, a start with opposed moments was tried too, and a triplet if that won, if the gap was narrow or, in r²SCAN+rVV10, if one atom had filled and empty levels close together. A molecule with a small gap was tried at other total moments. Other methods began from r²SCAN+rVV10's moments, and on a slab kept an open shell's total. The lowest state is given, and that search can miss a lower one. The values in HSE06-D3(BJ), rev-vdW-DF2 and RPBE are such single points on r²SCAN+rVV10's structures, and not those methods' own minima or saddles. RPBE has no dispersion term, so can put a state that dispersion binds, as it does a large adsorbed molecule, far too high. Short launches in RPBE start each run, seed its spins, and print the charges of r²SCAN+rVV10's orbitals, which they then hold still. Their energies and forces, of which VASP can warn, aren't used.", "search": "Paths were searched with the potential PET-MAD (PET-MAD-S 1.6, learned from r²SCAN without spin), with D3(BJ) added. From 18 choices of reacting atoms it relaxed 224 poses with the bonds half made, tried to climb from 32 of them to saddles, and drove the bonds from 20 other starts, and found 39 paths, repeats included. The choices were of these sorts: at an NH₂ bonded to one Si, with that group's own hydrogen; at an NH bonded to two Si, with that group's own hydrogen; at an NH₂ bonded to one Si, with the proton of a neighbour, an NH bonded to two Si; at an NH bonded to two Si, with the proton of a neighbour, an NH₂ bonded to one Si; at an NH bonded to two Si, with that group's own hydrogen, from a start that also touches an NH₂ bonded to one Si; at an NH₂ bonded to one Si, with that group's own hydrogen, from a start that also touches an NH bonded to two Si; at an NH₂ bonded to one Si, with that group's own hydrogen, from a start that also touches an NH₂ bonded to one Si. A second learned potential made 192 further searches for saddles and relaxed 200 poses of the adsorbed gas. 9 of the lowest paths were then tried in DFT. The record gives one that runs downhill from the gas if there is one, and otherwise the lowest, preferring those without side reactions. Each saddle has a negative curvature in DFT, and was followed down on both sides. A lower path, or another reaction altogether, may exist. Any barrier between the gas and the path's start wasn't searched for in DFT.", "clusters": "A value “on a cluster” is the slab's in HSE06-D3(BJ), plus the named method's less HSE06-D3(BJ)'s on C7H26N4SiSn, which is cut from each structure around the reacting atoms, with H on its 3 cut bonds. A gas is its own cluster. Those runs are PySCF's, all-electron and scalar-relativistic (X2C), with density fitting and no counterpoise correction. The functionals are in x2c-TZVPPall with added diffuse functions, and the VV10 and rVV10 terms are evaluated on densities that were converged without them. Whatever the cluster leaves out, such as most of a molecule's binding by dispersion, stays the hybrid's. As a test of the cut, the change from r²SCAN+rVV10 to HSE06-D3(BJ) in the barrier differs by 0.08 eV between cluster and slab, or 10% of that value. In six other cases, ωB97M-V's values on a cluster lay a mean 0.07 eV (6%) from its values on the whole slab in our DFT code, mostly binding more, and 0.19 eV (25%) for one adsorption.", "zero_point_terms": "They are harmonic, from the vibrations of 20 atoms at and around the reacting bonds, with all the others held. Each is for r²SCAN+rVV10's own states, and needn't suit a method whose value is between others. None is given for a value whose free molecule isn't wholly among those atoms. DFT's are from central differences of 0.03 Å, which soften the turning of an X–H, so that a free H₂'s or HF's reads up to about 200i cm⁻¹. "}, "known_errors": ["This sort of step missed our check against measurements. Against 4 measured apparent activation energies, of silanes with silica's OH and of water with Al–CH₃, with zero-point terms added, r²SCAN+rVV10 was off by 0.27 eV on average (31% of their mean size), and too low in 2. On the same structures the error was 0.26 eV (30%) in HSE06-D3(BJ), 0.28 eV (33%) in rev-vdW-DF2, 0.48 eV (56%) in RPBE. Of 5 differences over 0.3 eV between those cases, r²SCAN+rVV10 had the right sign in 3, and was off by 0.45 eV (55%) on average. One reference was measured in supercritical CO₂, and one is our slope through two measured rates. No barrier of a metal precursor, or on a nitride, was checked. As a rough test of energies, one molecule's ligand exchanges in r²SCAN+rVV10 released this share of a whole cycle's measured heat, which includes the film's condensation: 72% for Al₂O₃. These checks, and any counts of repeated searches, are from calculations in our DFT code, another code. On our DFT code's structures for 81 cases, VASP's barriers and energies differed from that code's by a mean 0.016 eV in r²SCAN+rVV10 (1.4% of their mean size), by 0.009 eV or less in HSE06-D3(BJ) and RPBE (under 1%), and by 0.031 eV in rev-vdW-DF2 (3%). In the 38 quickest of 64 cases that were repeated whole, r²SCAN+rVV10's values differed by a median 0.013 eV (1%). But three of those searches ended with another path or site, and had values up to fourfold, or 1.5 eV, apart.", "In 97 random steps of this kind, searched with one potential, a second search with twice the tries found a path more than 0.1 eV lower, or one with no barrier, in 16, where barriers averaged 0.9 eV. Three slower ones hadn't ended, and neither search can find a mechanism that wasn't among its routes.", "In our DFT code, a finer k-mesh moved barriers and reaction energies by under 0.01 eV on average (under 1%), and by 0.17 eV at most.", "Energies are electronic ones, extrapolated to no smearing, with no zero-point, thermal or entropy terms and no spin–orbit coupling. They hold for this slab and coverage, and the slab's size wasn't varied for this case."], "reacting_bonds": {"site_and_mechanism": "at an NH₂ bonded to one Si, with that group's own hydrogen", "bonds_to_form": ["H137–N166", "Sn160–N134"], "bonds_to_break": ["N134–H137"], "bonds_free_to_break_or_stay": ["Sn160–N166"]}, "outcome": "One saddle was found on the path.", "values": [{"quantity": "barrier", "definition": "The energy of the saddle less that of the adsorbed complex. The path itself starts 0.09 eV above the latter, and no barrier between those two was calculated.", "eV": {"r²SCAN+rVV10": 0.77, "HSE06-D3(BJ)": 0.81, "rev-vdW-DF2": 0.79, "RPBE": 1.4, "ωB97M-V on a cluster": 0.92}, "agreement": "The slab's 3 methods with dispersion span 0.04 eV, or 5% of r²SCAN+rVV10's value.", "zero_point_term_to_add_eV": {"r²SCAN+rVV10": -0.09}}, {"quantity": "saddle's energy from the gas", "definition": "The energy of the saddle less that of the reactants apart. It's negative where the saddle lies below the gas's level.", "eV": {"r²SCAN+rVV10": 0.02, "HSE06-D3(BJ)": 0.02, "rev-vdW-DF2": 0.12, "RPBE": 1.74, "ωB97M-V on a cluster": 0.14}, "agreement": "The slab's 3 methods with dispersion agree on the sign, and span 0.10 eV."}, {"quantity": "reverse barrier", "definition": "The energy of the saddle less that of the path's end.", "eV": {"r²SCAN+rVV10": 1.05, "HSE06-D3(BJ)": 1.23, "rev-vdW-DF2": 1.05, "RPBE": 1.37, "ωB97M-V on a cluster": 1.33}, "agreement": "The slab's 3 methods with dispersion span 0.18 eV, or 17% of r²SCAN+rVV10's value.", "zero_point_term_to_add_eV": {"r²SCAN+rVV10": -0.07}}, {"quantity": "largest rise", "definition": "Each method's own largest rise from one state to a later one, between the reactants and the products, among the states that it calculated. In r²SCAN+rVV10 it's from the adsorbed complex to the saddle.", "eV": {"r²SCAN+rVV10": 0.77, "HSE06-D3(BJ)": 0.81, "rev-vdW-DF2": 0.79, "RPBE": 1.74, "ωB97M-V on a cluster": 0.92}, "agreement": "The slab's 3 methods with dispersion span 0.04 eV, or 5% of r²SCAN+rVV10's value.", "zero_point_term_to_add_eV": {"r²SCAN+rVV10": -0.09}}, {"quantity": "adsorption energy", "definition": "The energy of the adsorbed complex less that of the reactants apart. It's negative where the gas binds, before it reacts. Only places near the reacting sites were searched.", "eV": {"r²SCAN+rVV10": -0.75, "HSE06-D3(BJ)": -0.79, "rev-vdW-DF2": -0.67, "RPBE": 0.34, "ωB97M-V on a cluster": -0.78}, "agreement": "The slab's 3 methods with dispersion agree on the sign, and span 0.12 eV, or 16% of r²SCAN+rVV10's value. RPBE, without dispersion, has the opposite sign to r²SCAN+rVV10."}, {"quantity": "reaction energy", "definition": "The energy of the products apart less that of the reactants apart. It's negative where the step releases energy. The surface after was relaxed from this path's end, and may not be in its lowest form.", "eV": {"r²SCAN+rVV10": -0.57, "HSE06-D3(BJ)": -0.75, "rev-vdW-DF2": -0.49, "RPBE": 0.23, "ωB97M-V on a cluster": -0.74}, "agreement": "The slab's 3 methods with dispersion agree on the sign, and span 0.26 eV, or 46% of r²SCAN+rVV10's value. RPBE, without dispersion, has the opposite sign to r²SCAN+rVV10."}, {"quantity": "reaction energy to the lowest product found", "definition": "The same equation's energy, to the lowest product of a separate search over sites and conformers, which a learned potential proposed and DFT relaxed. No path to that product was calculated. This case's series take this value. Its route or site, before it relaxed: at an NH₂ bonded to one Si, with that group's own hydrogen, from a start that also touches an NH₂ bonded to one Si. In it N134 is bonded to H137, H140 and Si86; N143 is bonded to H149, Si89 and Sn160; Sn160 is bonded to N143, N166, N184 and C161.", "eV": {"r²SCAN+rVV10": -0.74, "HSE06-D3(BJ)": -0.89, "rev-vdW-DF2": -0.65, "RPBE": 0.09}, "agreement": "The slab's 3 methods with dispersion agree on the sign, and span 0.24 eV, or 32% of r²SCAN+rVV10's value. RPBE, without dispersion, has the opposite sign to r²SCAN+rVV10."}, {"quantity": "reaction energy before anything leaves", "definition": "The energy of the path's end less that of the reactants apart.", "eV": {"r²SCAN+rVV10": -1.03, "HSE06-D3(BJ)": -1.21, "rev-vdW-DF2": -0.93, "RPBE": 0.37, "ωB97M-V on a cluster": -1.18}, "agreement": "The slab's 3 methods with dispersion agree on the sign, and span 0.28 eV, or 27% of r²SCAN+rVV10's value. RPBE, without dispersion, has the opposite sign to r²SCAN+rVV10."}, {"quantity": "desorption energy of what leaves", "definition": "The energy of the products apart less that of the path's end. It includes the surface's relaxation afterwards, and no barrier to it was searched for.", "eV": {"r²SCAN+rVV10": 0.46, "HSE06-D3(BJ)": 0.46, "rev-vdW-DF2": 0.44, "RPBE": -0.14, "ωB97M-V on a cluster": 0.45}, "agreement": "The slab's 3 methods with dispersion agree on the sign, and span 0.02 eV, or 4% of r²SCAN+rVV10's value. RPBE, without dispersion, has the opposite sign to r²SCAN+rVV10.", "zero_point_term_to_add_eV": {"r²SCAN+rVV10": -0.01}}], "rate_constants": {"about": "log₁₀ of rates in s⁻¹ over one saddle at one site, by harmonic transition-state theory. Each takes its method's energies, and r²SCAN+rVV10's quantum vibrations of the atoms that the zero-point terms cover, with those under 50 cm⁻¹ raised to that. The spread is that of the methods with dispersion. It isn't the whole error, since tunnelling, other paths, anharmonic motion and the other atoms' entropy are left out. None is given where a barrier is too low for the theory, or from a molecule that the method binds by under 3kT. They haven't been checked against measurements, and aren't rates of growth or etching.", "tables": [{"of": "From the adsorbed complex over the saddle. The molecule can desorb instead, so this doesn't rank gases by how readily they react.", "rates": [{"celsius": 100, "log10_per_second": {"r²SCAN+rVV10": 2.7, "HSE06-D3(BJ)": 2.1, "rev-vdW-DF2": 2.4, "RPBE": null, "ωB97M-V on a cluster": 0.7}, "spread_in_decades": 2.0}, {"celsius": 200, "log10_per_second": {"r²SCAN+rVV10": 4.6, "HSE06-D3(BJ)": 4.2, "rev-vdW-DF2": 4.4, "RPBE": null, "ωB97M-V on a cluster": 3.0}, "spread_in_decades": 1.6}, {"celsius": 300, "log10_per_second": {"r²SCAN+rVV10": 5.9, "HSE06-D3(BJ)": 5.5, "rev-vdW-DF2": 5.7, "RPBE": null, "ωB97M-V on a cluster": 4.6}, "spread_in_decades": 1.3}, {"celsius": 400, "log10_per_second": {"r²SCAN+rVV10": 6.8, "HSE06-D3(BJ)": 6.5, "rev-vdW-DF2": 6.6, "RPBE": null, "ωB97M-V on a cluster": 5.6}, "spread_in_decades": 1.2}]}, {"of": "Backwards from the path's end over the saddle. The molecule can desorb instead, so this doesn't rank gases by how readily they react.", "rates": [{"celsius": 100, "log10_per_second": {"r²SCAN+rVV10": -2.9, "HSE06-D3(BJ)": -5.4, "rev-vdW-DF2": -2.9, "RPBE": null, "ωB97M-V on a cluster": -6.7}, "spread_in_decades": 3.8}, {"celsius": 200, "log10_per_second": {"r²SCAN+rVV10": -0.2, "HSE06-D3(BJ)": -2.1, "rev-vdW-DF2": -0.2, "RPBE": null, "ωB97M-V on a cluster": -3.2}, "spread_in_decades": 3.0}, {"celsius": 300, "log10_per_second": {"r²SCAN+rVV10": 1.6, "HSE06-D3(BJ)": -0.1, "rev-vdW-DF2": 1.5, "RPBE": null, "ωB97M-V on a cluster": -0.9}, "spread_in_decades": 2.5}, {"celsius": 400, "log10_per_second": {"r²SCAN+rVV10": 2.8, "HSE06-D3(BJ)": 1.4, "rev-vdW-DF2": 2.8, "RPBE": null, "ωB97M-V on a cluster": 0.7}, "spread_in_decades": 2.1}]}]}, "notes": ["HSE06-D3(BJ)'s exact exchange is on VASP's coarser grid (PRECFOCK = Fast). "], "states": {"about": "All of these are r²SCAN+rVV10's, unless a key names another method. An atom's number is its place in the cell, and a bonded neighbour is any atom within about 1.3 times the sum of the covalent radii, which at a saddle can be a mere contact. Energies count from the surface before the step, with any arriving gas far away. An imaginary wavenumber is from DFT's curvature along a direction that the optimiser's model gave, so its size is roughly a lower limit. Stiff vibrations are the harmonic ones above 1300 cm⁻¹, of the atoms around the reacting bonds alone. A slab's gap and edges are those of the whole thin slab at its k-points, surface states and underside included, so they aren't the material's own. Where a molecule has no bound empty level, its LUMO is a state of its box. The dipole is the whole cell's, and is positive where its positive end is on top. Bader's charges are from VASP's smooth valence density, in basins that critic2 found, and in tests lay up to 0.23 e from those of our DFT code (about 6% of Si's, and 10% of H's). ", "in_order": [{"state": "the surface before the step", "is": "a minimum", "lengths_Å": {"N134–H137": 1.01}, "stiff_vibrations_per_cm": [1526, 3503, 3603], "bonded_neighbours_Å": {"N134": "H140 1.01, H137 1.01, Si86 1.73", "H137": "N134 1.01"}, "bader_charges_e": {"N134": -1.65, "H137": 0.42}, "gap_eV": {"r²SCAN+rVV10": 3.7, "HSE06-D3(BJ)": 4.14}, "band_edges_from_the_vacuum_eV": {"r²SCAN+rVV10": {"highest_filled": -4.24, "lowest_empty": -0.54}, "HSE06-D3(BJ)": {"highest_filled": -4.86, "lowest_empty": -0.73}}, "dipole_e_Å": 0.76}, {"state": "the arriving gas", "is": "a molecule of SnC₇H₂₁N₃", "lengths_Å": {"Sn160–N166": 2.04}, "bonded_neighbours_Å": {"Sn160": "N184 2.03, N166 2.04, N175 2.04, C161 2.14", "N166": "C167 1.45, C165 1.45, Sn160 2.04"}, "bader_charges_e": {"Sn160": 1.95, "N166": -1.27}, "homo_lumo_gap_eV": {"r²SCAN+rVV10": 3.95, "HSE06-D3(BJ)": 4.54}}, {"state": "the adsorbed complex", "is": "a minimum off the path, the lowest that was found with the gas whole, which may lie at another site", "energy_eV": -0.75, "lengths_Å": {"Sn160–N166": 2.03, "N175–H147": 2.12, "N166–H140": 2.14}, "bonded_neighbours_Å": {"H140": "N134 1.02", "H147": "N143 1.02", "Sn160": "N166 2.03, N175 2.05, N184 2.05, C161 2.14", "N166": "C167 1.45, C165 1.45, Sn160 2.03", "N175": "C174 1.45, C176 1.45, Sn160 2.05"}, "bader_charges_e": {"H140": 0.48, "H147": 0.48, "Sn160": 1.94, "N166": -1.29, "N175": -1.27, "sum over the atoms from the gas": 0.03}, "gap_eV": {"r²SCAN+rVV10": 3.31, "HSE06-D3(BJ)": 3.8}, "dipole_e_Å": 0.91}, {"state": "the path's start", "is": "a minimum", "energy_eV": -0.66, "lengths_Å": {"H137–N166": 2.09, "Sn160–N134": 3.81, "N134–H137": 1.02, "Sn160–N166": 2.05}}, {"state": "the saddle", "is": "a saddle", "energy_eV": 0.02, "lengths_Å": {"H137–N166": 1.27, "Sn160–N134": 2.38, "N134–H137": 1.34, "Sn160–N166": 2.24}, "angles_deg": {"N134–H137–N166": 147, "Sn160–N166–H137": 77, "H137–N134–Sn160": 70, "N166–Sn160–N134": 66}, "imaginary_wavenumber_per_cm": 1118, "bonded_neighbours_Å": {"N134": "H140 1.03, H137 1.34, Si86 1.73, Sn160 2.38", "H137": "N166 1.27, N134 1.34", "Sn160": "N184 2.06, N175 2.10, N166 2.24, N134 2.38, C161 2.14", "N166": "H137 1.27, C167 1.46, C165 1.46, Sn160 2.24"}, "bader_charges_e": {"N134": -1.76, "H137": 0.49, "Sn160": 2.0, "N166": -1.24}, "gap_eV": {"r²SCAN+rVV10": 3.41, "HSE06-D3(BJ)": 3.96}, "dipole_e_Å": 0.5}, {"state": "the path's end", "is": "a minimum", "energy_eV": -1.03, "lengths_Å": {"H137–N166": 1.02, "Sn160–N134": 2.02, "N134–H137": 4.67, "Sn160–N166": 4.76}, "bonded_neighbours_Å": {"N134": "H140 1.02, Si86 1.71, Sn160 2.02", "H137": "N166 1.02", "Sn160": "N134 2.02, N184 2.04, N175 2.05, C161 2.15", "N166": "H137 1.02, C165 1.45, C167 1.45"}, "bader_charges_e": {"N134": -1.79, "H137": 0.45, "Sn160": 1.98, "N166": -1.19}, "gap_eV": {"r²SCAN+rVV10": 3.61, "HSE06-D3(BJ)": 4.13}, "dipole_e_Å": 0.62}, {"state": "the surface after the step", "is": "a minimum", "lengths_Å": {"Sn160–N134": 2.01}, "stiff_vibrations_per_cm": [1434, 1446, 3026, 3125, 3135, 3314], "bonded_neighbours_Å": {"N134": "H140 1.02, Si86 1.72, Sn160 2.01", "Sn160": "N134 2.01, N184 2.04, N175 2.05, C161 2.15"}, "bader_charges_e": {"N134": -1.79, "Sn160": 1.98}, "gap_eV": {"r²SCAN+rVV10": 3.59, "HSE06-D3(BJ)": 4.06}, "band_edges_from_the_vacuum_eV": {"r²SCAN+rVV10": {"highest_filled": -4.31, "lowest_empty": -0.72}, "HSE06-D3(BJ)": {"highest_filled": -4.93, "lowest_empty": -0.86}}, "dipole_e_Å": 0.7}, {"state": "the leaving gas", "is": "a molecule of C₂H₇N", "lengths_Å": {"H137–N166": 1.01}, "bonded_neighbours_Å": {"H137": "N166 1.01", "N166": "H137 1.01, C165 1.45, C167 1.45"}, "bader_charges_e": {"H137": 0.4, "N166": -1.14}, "homo_lumo_gap_eV": {"r²SCAN+rVV10": 5.1, "HSE06-D3(BJ)": 5.58}}]}, "structures": {"about": "Positions in Å of the reacting groups and the atoms that hold them, with the vacuum along +z. The slab is periodic in its plane, so two bonded atoms may be printed a cell apart. The minima and saddles are r²SCAN+rVV10's.", "the path's start": "Si86 1.53 9.80 13.02; N134 2.08 8.95 14.42; H137 1.86 9.42 15.30; H140 1.79 7.98 14.45; Sn160 3.37 9.54 17.95; C161 4.34 7.94 16.92; H162 3.72 7.05 16.98; H163 5.31 7.74 17.36; H164 4.46 8.21 15.87; C165 0.74 11.02 17.50; N166 1.43 9.76 17.32; C167 0.57 8.63 17.59; H168 0.38 11.19 18.53; H169 1.40 11.85 17.23; H170 -0.14 11.06 16.83; H171 1.10 7.68 17.42; H172 -0.29 8.64 16.90; H173 0.16 8.61 18.61; C174 2.41 9.86 20.78; N175 3.39 9.16 19.98; C176 3.57 7.80 20.42; H177 2.30 10.90 20.45; H178 2.74 9.89 21.83; H179 1.41 9.39 20.77; H180 4.29 7.27 19.78; H181 3.96 7.78 21.45; H182 2.63 7.21 20.42; C183 3.97 12.44 18.51; N184 4.24 11.36 17.58; C185 5.67 11.29 17.30; H186 2.90 12.50 18.74; H187 4.51 12.33 19.47; H188 4.27 13.40 18.07; H189 6.00 12.23 16.84; H190 6.28 11.12 18.20; H191 5.88 10.49 16.58", "the saddle": "Si86 1.52 9.81 13.06; N134 1.89 8.96 14.53; H137 0.83 8.99 15.34; H140 1.94 7.96 14.29; Sn160 2.62 9.11 16.78; C161 4.12 7.66 16.30; H162 3.65 6.71 16.06; H163 4.80 7.54 17.14; H164 4.68 7.99 15.42; C165 -0.47 10.10 16.95; N166 0.40 9.01 16.54; C167 -0.04 7.72 17.05; H168 -0.35 10.36 18.01; H169 -0.28 10.99 16.33; H170 -1.52 9.83 16.79; H171 0.59 6.92 16.64; H172 -1.08 7.52 16.74; H173 0.01 7.68 18.14; C174 1.77 9.47 19.75; N175 2.55 8.67 18.83; C176 2.71 7.33 19.32; H177 1.65 10.49 19.37; H178 2.28 9.54 20.73; H179 0.76 9.06 19.95; H180 3.25 6.70 18.61; H181 3.29 7.32 20.27; H182 1.75 6.82 19.54; C183 2.53 12.14 17.33; N184 3.34 11.04 16.84; C185 4.67 11.09 17.44; H186 1.48 12.02 17.05; H187 2.56 12.25 18.43; H188 2.89 13.10 16.91; H189 5.16 12.05 17.18; H190 4.66 11.00 18.53; H191 5.30 10.29 17.03", "the path's end": "Si86 1.53 9.81 13.04; N134 2.03 8.92 14.42; H137 -1.44 11.69 15.87; H140 1.88 7.92 14.25; Sn160 2.46 9.20 16.37; C161 4.07 7.86 16.83; H162 3.72 6.84 16.68; H163 4.41 7.98 17.86; H164 4.89 8.04 16.14; C165 -2.05 13.10 17.20; N166 -1.51 11.79 16.88; C167 -2.29 10.71 17.44; H168 -1.95 13.28 18.27; H169 -1.49 13.87 16.67; H170 -3.12 13.22 16.94; H171 -1.81 9.76 17.19; H172 -3.34 10.69 17.10; H173 -2.30 10.80 18.53; C174 0.77 9.01 18.83; N175 0.72 8.81 17.40; C176 0.06 7.57 17.05; H177 1.29 9.94 19.08; H178 1.27 8.18 19.37; H179 -0.25 9.08 19.24; H180 0.03 7.44 15.97; H181 0.55 6.67 17.49; H182 -0.98 7.57 17.41; C183 2.02 12.04 17.41; N184 3.00 11.10 16.89; C185 4.30 11.27 17.52; H186 0.99 11.74 17.14; H187 2.05 12.10 18.51; H188 2.21 13.05 17.03; H189 4.67 12.30 17.36; H190 4.28 11.11 18.61; H191 5.04 10.59 17.08"}, "run_times": ["search for the step's paths with the learned potential PET-MAD and D3(BJ) (191 atoms): 13,337 s on 16 vCPUs (AMD EPYC).", "first guesses at the step's saddles with the learned potential PET-MAD and D3(BJ) (191 atoms): 1,197 s on 16 vCPUs (AMD EPYC).", "searches for saddles and their ends with a learned potential, and not DFT, 3 runs (191 atoms): 21 to 290 s each on one shared H100.", "relaxations with a learned potential, and not DFT, 2 runs (181 to 191 atoms): 40 to 66 s each on one shared H100.", "checks of the proposed structures with the learned potential PET-MAD and D3(BJ), 2 runs (191 atoms): 122 to 306 s each on 8 vCPUs (AMD EPYC, Intel Xeon).", "search for the lowest product with the learned potential PET-MAD and D3(BJ) (191 atoms): 1,113 s on 16 vCPUs (AMD EPYC).", "single points of a molecule or a capped cluster in HSE06-D3(BJ), ωB97M-V, r²SCAN+rVV10, in a triple-zeta basis, in PySCF, 2 runs (7 to 10 atoms): 20 to 24 s each on 8 vCPUs (AMD EPYC, Intel Xeon).", "single points of a molecule or a capped cluster in HSE06-D3(BJ), ωB97M-V, r²SCAN+rVV10, in a triple-zeta basis, in PySCF, 5 runs (29 to 39 atoms): 191 to 774 s each on 16 vCPUs (AMD EPYC, Intel Xeon)."]}